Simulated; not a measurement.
{"formula": "Ca4Ti3SnSi4O20", "space_group": "P-1", "property": "band gap under pressure", "method": {"name": "r²SCAN, from cells of slightly less and more volume with the shape and atoms relaxed, at 0 K", "program": "dft", "known_error": "In our tests of r²SCAN on nine mostly stiff crystals without moments, the gap's dE/d ln V was on average 1.0 eV from the measured one and its dE/dP 7 meV per GPa, though a soft crystal's error per GPa can be many times that."}, "notes": ["The slopes leave out spin–orbit coupling, which can change them.", "The remaining notes are on the crystal's structure and ground state.", "In a wide-gap oxide of Ti, V, Nb, Ta, Mo or W, the gap in r²SCAN is typically 0 to 15% below the measured edge of absorption, by our tests."], "caution": "Some of these results are doubtful; see the notes after them.", "structure": {"cell": {"a": 5.46, "b": 5.493, "c": 13.005, "alpha": 92.21, "beta": 92.6, "gamma": 105.9}, "sites": [["Ca", "2i", 0.0366, 0.7052, 0.3649], ["Ca", "2i", 0.4607, 0.8037, 0.1268], ["Ti", "1a", 0, 0, 0], ["Ti", "2i", 0.247, 0.2538, 0.2472], ["Sn", "1h", 0.5, 0.5, 0.5], ["Si", "2i", 0.1955, 0.5544, 0.8776], ["Si", "2i", 0.3055, 0.9402, 0.6282], ["O", "2i", 0.0811, 0.5077, 0.1875], ["O", "2i", 0.0941, 0.9534, 0.712], ["O", "2i", 0.1953, 0.055, 0.1243], ["O", "2i", 0.2078, 0.33, 0.9547], ["O", "2i", 0.2369, 0.6677, 0.5626], ["O", "2i", 0.2544, 0.8259, 0.9439], ["O", "2i", 0.2846, 0.1578, 0.549], ["O", "2i", 0.291, 0.4467, 0.3695], ["O", "2i", 0.414, 0.546, 0.7965], ["O", "2i", 0.415, 1.0003, 0.3092]], "relaxed_in": "r²SCAN", "starting_structure": "a calculated one from the Materials Project"}, "values": {"gap_slope_with_pressure_meV_per_GPa": null, "gap_slope_with_log_volume_eV": null, "least_direct_gap_slope_with_log_volume_eV": null, "hydrostatic_bulk_modulus_GPa": 126}, "ground_state": {"method": "r²SCAN", "program": "dft", "energy_above_hull_meV_per_atom": 1, "band_gap_eV": 3.64, "band_gap_with_spin_orbit_eV": 3.64, "magnetic_order": "none"}, "notes_on_the_results": {"notes": ["With 2% less and more volume (steps of 0.02 in ln V), and the shape and atoms relaxed, the pressure changes by +2.61 and −2.44 GPa, which is a bulk modulus of 126 GPa. Each 1% of volume changes a by 0.38%, b by 0.23% and c by 0.28%, and the angles too.", "The r²SCAN gap changes by +68 meV when squeezed and by −76 meV when stretched. Those make no single slope, as the bottom of the conduction bands moves to another k-point when squeezed. The squeezed side alone gives a dE/d ln V of −3.38 eV and the stretched side −3.80, and neither counts as a result.", "The least direct gap is given no slope, since the cell folds the bands of a smaller one."]}, "run_times": {"this_property": ["r²SCAN relaxation in a fixed cell, 9 runs (32 atoms, 120 k-points): from 47 s (4 steps) to 86 s (7 steps) on 16 vCPUs (AMD EPYC), summing to 10 min.", "r²SCAN single point with band energies, 3 runs (32 atoms, bands at 57 k-points): from 18 s (30 k-points) to 20 s (32 k-points) on 16 vCPUs (AMD EPYC), summing to 58 s.", "Together these used 3.0 vCPU-hours."]}}